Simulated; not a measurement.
{"formula": "LaSc2Al3", "space_group": "P4/mmm", "property": "orbital make-up of the electronic states", "method": {"name": "r²SCAN, with Löwdin's projections of the states", "program": "our DFT code", "known_error": "In our tests on 61 crystals, our DFT code and VASP agreed within 0.05 eV on a centre and 1 point on a share nine times in ten, but another choice of orbitals often changes a share by 10 to 60% of itself, and typically moves a centre by 0.1 eV, or by 0.3 for an early metal's d and 0.7 for a metal's p."}, "notes": ["Our DFT code projects the states on free atoms' orbitals, made orthogonal by Löwdin's method, and our own script averages over energy, so counts and shares are approximate.", "A shell's centre is the mean energy of the middle 80% of its filled states, over all its element's atoms, and its marks are the means around their 10% and 90% points. Its count includes its share of the bonds, so a formally empty shell has one too.", "Energies are from the Fermi level, and states are counted down to −12 eV, or −17 for La 5d, Sc 3d and Al 3p. A shell may have gaps between its marks, so its centre is a mean and needn't be a level. Weight in a distant band can pull a mark far out, and the centre too.", "Densities of states are of both spins, and are converged to about 5%, except beside narrow peaks and in dips. Those at the Fermi level are averaged over about 0.1 eV, so beside a steep edge they take in its tail.", "The rest of the states lies in shells that aren't named, such as most elements' outer s, or in no orbital, as between the atoms. Most metals' empty p shells aren't projected on, so their neighbours' counts and shares take in part of that weight.", "The d shells of La and Sc are wide enough to take in part of the neighbours' states, so their weight in the filled states and at the Fermi level can be too high.", "The f shell of La is empty in the free atom, so its count is mixed in from other states, and its weight in the filled states and at the Fermi level depends much on the projection."], "structure": {"cell": {"a": 3.505, "c": 10.663}, "sites": [["La", "1a", 0, 0, 0], ["Sc", "2g", 0, 0, 0.3489], ["Al", "1d", 0.5, 0.5, 0.5], ["Al", "2h", 0.5, 0.5, 0.2039]], "relaxed_in": "r²SCAN", "starting_structure": "a calculated one from the Alexandria database"}, "values": {"filled_shells": {"La 5d": {"electrons_per_atom": 2.4, "centre_eV": -1.93, "lower_mark_eV": -5.1, "upper_mark_eV": -0.3}, "La 4f": {"electrons_per_atom": 0.2, "centre_eV": -1.02, "lower_mark_eV": -3.1, "upper_mark_eV": -0.1}, "Sc 3d": {"electrons_per_atom": 1.9, "centre_eV": -1.82, "lower_mark_eV": -4.8, "upper_mark_eV": -0.4}, "Al 3p": {"electrons_per_atom": 2.2, "centre_eV": -2.34, "lower_mark_eV": -5.5, "upper_mark_eV": -0.7}}, "states_at_the_fermi_level_per_eV_per_atom": 0.52, "mean_states_per_eV_per_atom_in_ranges_from_the_fermi_level": {"−1.5 to 0 eV": 0.59, "−0.3 to 0 eV": 0.47, "0 to 0.3 eV": 0.5, "0 to 1.5 eV": 1.05}, "shares_at_the_fermi_level_percent": {"Sc 3d": 36, "Al 3p": 24, "La 5d": 20, "La 4f": 6, "the rest": 15}, "states_at_the_fermi_level_per_eV_per_atom_of_its_element": {"La 5d": 0.62, "La 4f": 0.18, "Sc 3d": 0.55, "Al 3p": 0.25}}, "ground_state": {"method": "r²SCAN", "program": "our DFT code", "energy_above_hull_meV_per_atom": 46, "magnetic_order": "none"}, "notes_on_the_results": {"notes": ["Within 1.5 eV of the Fermi level the density of states, per eV and atom and averaged over about 0.1 eV, is highest (1.66) at +1.45 eV. Within 1.5 eV of the Fermi level it is lowest (0.44) at −0.20 eV."]}, "run_times": {"this_property": ["Our DFT code, r²SCAN single point with density of states (6 atoms, 400 k-points, 2,527-point k-mesh for the density of states): 23 s on 4 vCPUs (AMD EPYC)."]}}